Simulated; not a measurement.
{"formula": "YbNiC2", "space_group": "Amm2", "property": "magnetic ground state among collinear orders", "method": {"name": "r²SCAN", "program": "dft", "known_error": "On compounds of Ce, Yb and the actinides in our tests, it told rightly whether a magnet has a net moment or is an antiferromagnet in 29 of 41, and gave moments to 30 of 43 that have no magnetic order."}, "notes": ["The moments are spins alone, and a site's is that within a sphere whose radius is about 0.4 of its atom's shortest bond.", "The values with spin–orbit coupling rest on a further run, with no atom moved and the spins started along c. All the others leave it out.", "r²SCAN binds trivalent Yb too weakly, by about 0.6 eV for each Yb atom beyond its usual error, and divalent YbCl₂ by 0.4, in our tests against measurement. It also puts Yb's filled 4f levels too high, which narrows the gap of a compound of divalent Yb or closes it."], "caution": "Some of these results are doubtful; see the notes after them.", "values": {"magnetic_order": "ferromagnetic", "kind_of_order_is_decided_in_this_method": false, "net_moment_μB_per_formula_unit": 0.35, "magnetisation_T": 0.086, "site_moments_μB": {"Yb": 0.33, "Ni": 0.03}, "spin_polarisation_at_fermi_level_percent": -83, "with_spin_orbit": {"sizes_of_spin_moments_μB": {"Yb": 0.22}, "net_spin_moment_μB_per_formula_unit": 0.23}, "without_it_on_the_same_k_points": {"sizes_of_spin_moments_μB": {"Yb": 0.33}, "net_spin_moment_μB_per_formula_unit": 0.35}, "list_of_orders": [{"order": "parallel spins", "energy_meV_per_magnetic_atom": 0}, {"order": "spins opposed in none of the Yb–Yb pairs at 3.55 Å and half at 3.74 Å", "energy_meV_per_magnetic_atom": 0.4}, {"order": "spins opposed in all of the Yb–Yb pairs at 3.55 Å and none at 3.74 Å", "energy_meV_per_magnetic_atom": 1.6}, {"order": "spins opposed in all of the Yb–Yb pairs at 3.55 Å and half at 3.74 Å", "energy_meV_per_magnetic_atom": 2.2}]}, "structure": {"cell": {"a": 3.549, "b": 4.493, "c": 5.982}, "sites": [["Yb", "2a", 0, 0, 0], ["Ni", "2b", 0.5, 0, 0.3834], ["C", "4e", 0.5, 0.1499, 0.6942]], "relaxed_in": "r²SCAN", "starting_structure": "a calculated one from the Materials Project"}, "ground_state": {"method": "r²SCAN", "program": "dft", "energy_above_hull_meV_per_atom": 0}, "notes_on_the_results": {"notes": ["By their coarse meshes of k-points, the list's energies can be several meV off.", "The polarisation is averaged over about 0.1 eV, and is negative since it favours the minority spin.", "The magnetic order is undecided, since the lowest states are too close to rank with confidence. One of them has opposed spins and no net moment, and the values are for another. DFT often gives a metal weak moments that the real one lacks, so this one's may not be real.", "This is the lowest state found from seven collinear starts. The list's distances and energies, per Yb, are from rougher runs with fewer k-points, on the structure relaxed from parallel spins. With the full k-points, and relaxed only where that promised a gain, the best other state lies within 0.1 meV per Yb of it. The list leaves out further states, from +2.4 up.", "Spin–orbit coupling takes the ground state's density of states at the Fermi level from 1.19 to 1.49 per eV per atom. So large a change may come from a sharp peak, and is then unreliable."]}}